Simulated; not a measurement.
{"title": "H(g) + H* → H₂(g), at a surface Si atom on H-covered Si(001)-2×1, strained by +3.0% in its plane", "sort": "abstraction by a radical", "process": "epitaxy on Si from the vapour, or its doping, pretreatment or contamination", "equation": "H(g) + H* → H₂(g)", "surface": "H-covered Si(001)-2×1, strained by +3.0% in its plane: rows of dimers, eight to a cell. Each dangling bond bears H. The site is a surface Si atom. In the equation, * marks a group on the surface.", "molecules": ["atomic hydrogen"], "series": [{"series": "abstraction by a radical, as the strain changes (reaction: H(g) + H* → H₂(g); crystal: Si; face: (001)-2×1; cover of the other sites: H; at a surface Si atom)", "what_changes": "the strain", "here": "strained by +3.0% in its plane"}], "method": {"slab": "The slab has 7 atomic layers, and was built, before its strain, at the bulk's r²SCAN+rVV10 lattice constants. Its lowest two layers are held, as is the underside's ending of H. The top's reconstruction and cover were chosen, and weren't tested against others. For this record DFT relaxed all but the 64 held atoms of the slab's 160 (Si₁₁₂H₄₈), in a periodic cell of 15.84 by 15.84 Å at 90° (2.51 nm²) that is 25 Å high.", "dft": "Plane-wave PAW DFT in our DFT code, with a cutoff of 510 eV (around which the plane waves fade out), the single k-point (0.25, 0.25), Gaussian smearing of 0.02 eV and a dipole correction. Each gas is one molecule in a box, at the same cutoff. Structures were converged on r²SCAN+rVV10's own forces, to 0.03 eV/Å unless a doubt says otherwise, by our optimiser, in which a learned potential only chooses the next point. Each energy is then a single point with a search for lower electronic states, magnetic ones included. The values in HSE06-D3(BJ), rev-vdW-DF2 and RPBE are such single points on r²SCAN+rVV10's structures, and not those methods' own minima or saddles. RPBE has no dispersion term, so can put a state that dispersion binds, as it does a large adsorbed molecule, far too high.", "search": "Paths were searched with the potential PET-MAD (PET-MAD-S 1.6, learned from r²SCAN without spin), with D3(BJ) added. From 1 choice of reacting atoms it relaxed 80 poses with the bonds half made, tried to climb from 3 of them to saddles, and drove the bonds from 10 other starts, and found 10 paths, repeats included. One of the lowest paths was then tried in DFT. A lower path, or another reaction altogether, may exist. Any barrier between the gas and the path's start wasn't searched for in DFT.", "clusters": "A value “on a cluster” is the slab's in HSE06-D3(BJ), plus the named method's less HSE06-D3(BJ)'s on H11Si4, which is cut from each structure around the reacting atoms, with H on its 8 cut bonds. A gas is its own cluster. Those runs are our DFT code's, all-electron and scalar-relativistic, with the functionals in x2c-TZVPPall with added diffuse functions, and with no counterpoise correction. CCSD(T) is on restricted Hartree–Fock orbitals, with a frozen core and frozen natural orbitals, in x2c-TZVPPall, and MP2 adds the step to x2c-QZVPPall with diffuse functions, without extrapolating. Whatever the cluster leaves out, such as most of a molecule's binding by dispersion, stays the hybrid's. As a test of the cut, the change from r²SCAN+rVV10 to HSE06-D3(BJ) in the reaction energy differs by 0.05 eV between cluster and slab, or 4% of that value.", "zero_point_terms": "They are harmonic, from the vibrations of 7 atoms at and around the reacting bonds, with all the others held. Each is for r²SCAN+rVV10's own states, and needn't suit a method whose value is between others."}, "known_errors": ["This sort of step missed our check against measurements. Against 3 measured activation energies for an H atom to take hydrogen from silicon or diamond, with zero-point terms added and the lowest of our mechanisms for each, r²SCAN+rVV10 was off by 0.15 eV on average (131% of their mean size), and too low in each. Most of that error is diamond's, as silicon has almost no barrier.", "In 94 random steps of this kind, a second search with two to four times the tries found a path more than 0.1 eV lower, or one with no barrier, in 6, where barriers averaged 1.0 eV. Six slower ones hadn't ended, and neither search can find a mechanism that wasn't among its routes.", "On our structures, mostly of non-metals, VASP's single points repeated 133 of r²SCAN+rVV10's barriers to 0.008 eV on average (1% of their mean size), and 159 reaction energies to 0.012 eV (1%). A finer k-mesh moved such values by under 0.01 eV on average (under 1%), and by 0.17 eV at most.", "Energies are electronic ones, extrapolated to no smearing, with no zero-point, thermal or entropy terms and no spin–orbit coupling. They hold for this slab and coverage, and the slab's size wasn't varied for this case."], "reacting_bonds": {"site_and_mechanism": "the radical bonds to the H atom", "bonds_to_form": ["H161–H159"], "bonds_to_break": ["Si11–H159"]}, "outcome": "No barrier was found along this path. DFT followed it downhill to the reacted state. It starts 0.03 eV below the reactants apart, with the gas's nearest atom 2.4 Å from one of the surface's.", "values": [{"quantity": "barrier from the path's start to its end", "definition": "No saddle was found, in r²SCAN+rVV10. The other methods didn't test that.", "eV": {"r²SCAN+rVV10": 0.0}}, {"quantity": "reaction energy", "definition": "The energy of the products apart less that of the reactants apart. It's negative where the step releases energy. The surface after was relaxed from this path's end, and may not be in its lowest form.", "eV": {"r²SCAN+rVV10": -1.19, "CCSD(T) on a cluster": -1.13, "HSE06-D3(BJ)": -1.11, "rev-vdW-DF2": -1.3, "RPBE": -1.24, "ωB97M-V on a cluster": -1.08}, "agreement": "The slab's 3 methods with dispersion agree on the sign, and span 0.19 eV, or 16% of r²SCAN+rVV10's value. RPBE, without dispersion, has the same sign as r²SCAN+rVV10.", "zero_point_term_to_add_eV": {"r²SCAN+rVV10": 0.06}}, {"quantity": "reaction energy before anything leaves", "definition": "The energy of the path's end less that of the reactants apart.", "eV": {"r²SCAN+rVV10": -1.21, "CCSD(T) on a cluster": -1.16, "HSE06-D3(BJ)": -1.15, "rev-vdW-DF2": -1.34, "RPBE": -1.24, "ωB97M-V on a cluster": -1.1}, "agreement": "The slab's 3 methods with dispersion agree on the sign, and span 0.19 eV, or 16% of r²SCAN+rVV10's value. RPBE, without dispersion, has the same sign as r²SCAN+rVV10.", "zero_point_term_to_add_eV": {"r²SCAN+rVV10": 0.11}}, {"quantity": "desorption energy of what leaves", "definition": "The energy of the products apart less that of the path's end. It includes the surface's relaxation afterwards, and no barrier to it was searched for.", "eV": {"r²SCAN+rVV10": 0.02, "CCSD(T) on a cluster": 0.03, "HSE06-D3(BJ)": 0.04, "rev-vdW-DF2": 0.03, "RPBE": 0.0, "ωB97M-V on a cluster": 0.03}, "agreement": "The slab's 3 methods with dispersion agree on the sign, and span 0.02 eV.", "zero_point_term_to_add_eV": {"r²SCAN+rVV10": -0.05}}], "states": {"about": "All of these are r²SCAN+rVV10's, unless a key names another method. An atom's number is its place in the cell, and a bonded neighbour is any atom within about 1.3 times the sum of the covalent radii, which at a saddle can be a mere contact. Energies count from the surface before the step, with any arriving gas far away. Stiff vibrations are the harmonic ones above 1300 cm⁻¹, of the atoms around the reacting bonds alone. Bader's charges are left out where their basins were doubtful, and on a slab with covalent bonds between like atoms, where their signs can mislead. Löwdin's are on another scale, and are too positive by the electrons that their orbitals miss, as their mean shows. Atoms' moments are Hirshfeld's. A slab's gap and edges are those of the whole thin slab at its k-points, surface states and underside included, so they aren't the material's own. Those points omit Γ, so they can overstate even the slab's gap, and serve only to compare states. Where a molecule has no bound empty level, its LUMO is a state of its box. The dipole is the whole cell's, and is positive where its positive end is on top.", "in_order": [{"state": "the surface before the step", "is": "a minimum", "lengths_Å": {"Si11–H159": 1.49}, "stiff_vibrations_per_cm": [2149, 2157], "bonded_neighbours_Å": {"Si11": "H159 1.49, Si23 2.39, Si27 2.39, Si12 2.42", "H159": "Si11 1.49"}, "loewdin_charges_e": {"Si11": 0.15, "H159": -0.04, "mean of all atoms": 0.04}, "gap_eV": {"r²SCAN+rVV10": 1.64, "HSE06-D3(BJ)": 2.09}, "band_edges_from_the_vacuum_eV": {"r²SCAN+rVV10": {"highest_filled": -5.43, "lowest_empty": -3.79}, "HSE06-D3(BJ)": {"highest_filled": -5.67, "lowest_empty": -3.58}}, "dipole_e_Å": 0.14}, {"state": "the arriving gas", "is": "an atom of H", "bonded_neighbours_Å": {"H161": "none"}, "loewdin_charges_e": {"H161": 0.0, "mean of all atoms": 0.0}, "moments_muB": {"molecule": 1.0, "H161": 1.0}}, {"state": "the path's start", "is": "no minimum, but the point from which DFT's free relaxation began, as the potential's search placed it", "energy_eV": -0.03, "lengths_Å": {"H161–H159": 2.41, "Si11–H159": 1.5}}, {"state": "the path's end", "is": "a minimum", "energy_eV": -1.21, "lengths_Å": {"H161–H159": 0.74, "Si11–H159": 3.34}, "stiff_vibrations_per_cm": [2156, 4386], "bonded_neighbours_Å": {"Si11": "Si27 2.37, Si23 2.37, Si12 2.41", "H159": "H161 0.74", "H161": "H159 0.74"}, "loewdin_charges_e": {"Si11": 0.02, "H159": 0.03, "H161": 0.05, "mean of all atoms": 0.04}, "moments_muB": {"cell": 1.0, "Si11": 0.58}, "gap_eV": {"r²SCAN+rVV10": 1.16, "HSE06-D3(BJ)": 1.48}, "dipole_e_Å": 0.13}, {"state": "the surface after the step", "is": "a minimum", "stiff_vibrations_per_cm": [2156], "bonded_neighbours_Å": {"Si11": "Si23 2.37, Si27 2.37, Si12 2.41"}, "loewdin_charges_e": {"Si11": 0.02, "mean of all atoms": 0.04}, "moments_muB": {"cell": 1.0, "Si11": 0.6}, "gap_eV": {"r²SCAN+rVV10": 1.17, "HSE06-D3(BJ)": 1.5}, "band_edges_from_the_vacuum_eV": {"r²SCAN+rVV10": {"highest_filled": -5.1, "lowest_empty": -3.93}, "HSE06-D3(BJ)": {"highest_filled": -5.27, "lowest_empty": -3.77}}, "dipole_e_Å": 0.13}, {"state": "the leaving gas", "is": "a molecule of H₂", "lengths_Å": {"H161–H159": 0.74}, "stiff_vibrations_per_cm": [4429], "bonded_neighbours_Å": {"H159": "H161 0.74", "H161": "H159 0.74"}, "loewdin_charges_e": {"H159": 0.04, "H161": 0.04, "mean of all atoms": 0.04}, "homo_lumo_gap_eV": {"r²SCAN+rVV10": 10.91, "HSE06-D3(BJ)": 11.49}}]}, "structures": {"about": "Positions in Å of the reacting groups and the atoms that hold them, with the vacuum along +z. The slab is periodic in its plane, so two bonded atoms may be printed a cell apart. The minima and saddles are r²SCAN+rVV10's.", "the path's start": "Si11 8.69 7.92 14.78; Si12 11.11 7.92 14.77; Si23 8.05 5.94 13.60; Si27 8.05 9.90 13.60; H159 8.20 7.92 16.19; H161 8.10 7.94 18.60", "the path's end": "Si11 8.71 7.92 14.69; Si12 11.12 7.92 14.77; Si23 8.04 5.93 13.59; Si27 8.04 9.91 13.59; H159 7.45 7.95 17.78; H161 7.20 7.94 18.48"}, "run_times": ["relaxations with the learned potential PET-MAD and D3(BJ) (160 atoms): 37 s on 8 vCPUs (AMD EPYC).", "search for the step's paths with the learned potential PET-MAD and D3(BJ) (161 atoms): 460 s on 16 vCPUs (Intel Xeon).", "r²SCAN+rVV10 relaxation in our DFT code, with the learned potential PET-MAD choosing the steps, 2 runs (159 to 160 atoms): 77 to 558 s each on 16 vCPUs (AMD EPYC, Intel Xeon).", "r²SCAN+rVV10 single point in our DFT code, with a search for lower electronic states, 4 runs (159 to 161 atoms): 127 to 627 s each on 16 vCPUs (AMD EPYC, Intel Xeon).", "r²SCAN+rVV10 relaxation of a molecule in our DFT code, with the learned potential PET-MAD choosing the steps, 2 runs (1 to 2 atoms): 27 to 35 s each on 8 vCPUs (AMD EPYC).", "r²SCAN+rVV10 single point of a molecule in our DFT code, with a search for lower electronic states, 2 runs (1 to 2 atoms): 33 to 34 s each on 8 vCPUs (AMD EPYC).", "r²SCAN+rVV10 search for saddles and their ends in our DFT code, with the learned potential PET-MAD choosing the steps (161 atoms): 1,022 s on 16 vCPUs (AMD EPYC).", "rev-vdW-DF2 single point of a molecule in our DFT code, with a search for lower electronic states, 2 runs (1 to 2 atoms): 10 to 17 s each on 8 vCPUs (AMD EPYC, Intel Xeon).", "RPBE single point of a molecule in our DFT code, with a search for lower electronic states, 2 runs (1 to 2 atoms): 7 to 8 s each on 8 vCPUs (AMD EPYC, Intel Xeon).", "HSE06-D3(BJ) single point of a molecule in our DFT code, with a search for lower electronic states, 2 runs (1 to 2 atoms): 8 to 15 s each on 8 vCPUs (AMD EPYC, Intel Xeon).", "rev-vdW-DF2 single point in our DFT code, with a search for lower electronic states (160 atoms): 88 s on 16 vCPUs (AMD EPYC).", "RPBE single point in our DFT code, with a search for lower electronic states (160 atoms): 116 s on 16 vCPUs (Intel Xeon).", "HSE06-D3(BJ) single point in our DFT code, with a search for lower electronic states (160 atoms): 22 s on one H200.", "rev-vdW-DF2 single points on 2 structures in our DFT code, with a search for lower electronic states (161 atoms): 207 s on 16 vCPUs (AMD EPYC).", "RPBE single points on 2 structures in our DFT code, with a search for lower electronic states (161 atoms): 228 s on 16 vCPUs (AMD EPYC).", "HSE06-D3(BJ) single points on 2 structures in our DFT code, with a search for lower electronic states (161 atoms): 37 s on one H200.", "r²SCAN+rVV10 force constants by finite differences in our DFT code, 3 runs (159 to 161 atoms): 628 to 1,094 s each on 16 vCPUs (AMD EPYC).", "r²SCAN+rVV10 force constants by finite differences in our DFT code, 2 runs (1 to 2 atoms): 24 to 38 s each on 8 vCPUs (AMD EPYC, Intel Xeon).", "single points of a molecule or a capped cluster in HSE06-D3(BJ), ωB97M-V, r²SCAN+rVV10, in a triple-zeta basis, in our DFT code, 5 runs (1 to 15 atoms): 3 to 18 s each on 8 vCPUs (AMD EPYC, Intel Xeon).", "CCSD(T) of a molecule or a capped cluster in a triple-zeta basis, with MP2 in a quadruple-zeta one, in our DFT code, 5 runs (1 to 15 atoms): 2 to 246 s each on 8 vCPUs (AMD EPYC, Intel Xeon)."]}